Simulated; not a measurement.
{"formula": "ScAu4", "space_group": "I4/m", "property": "surface energy and work function", "of": {"face": "(1 2 1)", "termination": "ScAu4, with ScAu4 at 2.39 Å beneath it as cut"}, "method": {"name": "r²SCAN on a slab", "program": "dft", "known_error": "In our r²SCAN tests, work functions were 0.2 eV too low on average and up to 0.7 (37 faces of 16 crystals), and five elements' mean surface energies within 21% of measurement; compounds' are untested."}, "notes": ["The surface stress is rough: in our test on one face of a metal, it went from 0.8 to 1.9 N/m with the mesh and the thickness.", "The cut breaks 24.3 Au–Au (2.88 to 3.01 Å) and 16.2 Sc–Au (2.90 to 2.95 Å) bonds per nm², for the two new faces together.", "The slab is bare and stoichiometric. A learned potential (PET-OMat) chose its cut and starting positions, from which r²SCAN relaxed it. A reconstruction may have been missed, and no other thickness was tried.", "The values leave out spin–orbit coupling."], "structure": {"cell": {"a": 6.611, "c": 4.051}, "sites": [["Sc", "2a", 0, 0, 0], ["Au", "8h", 0.203, 0.3976, 0]], "relaxed_in": "r²SCAN", "starting_structure": "a calculated one from the Materials Project", "slab": {"atoms": 30, "thickness_A": 14.3, "surface_cell": {"a": 5.09, "b": 7.67, "gamma": 71.6}}}, "values": {"surface_energy_J_per_m2": 1.19, "work_function_eV": 4.66, "tensile_surface_stress_averaged_over_directions_N_per_m": 2.7, "outer_atoms_move_out_from_slab_middle_A": {"Au": 0.07, "Sc": -0.07}}, "ground_state": {"method": "r²SCAN", "program": "dft", "energy_above_hull_meV_per_atom": 0, "magnetic_order": "none"}, "run_times": {"this_property": ["The learned potential PET-OMat, first guess at the structure, which DFT may not use (5 atoms): 8 s on 4 vCPUs (AMD EPYC).", "The learned potential PET-OMat, screening and relaxations of candidate slabs, 3 runs (at most 112 atoms): from 26 s (1 face) to 86 s (15 faces) on 16 vCPUs (AMD EPYC), summing to 2.4 min.", "r²SCAN relaxation in a fixed cell, 3 runs (cell with vacuum, 4 steps): from 17 s (15 atoms, 81 k-points) to 60 s (25 atoms, 64 k-points) on 16 vCPUs (AMD EPYC), summing to 2.0 min.", "r²SCAN single point, 4 runs: from 9 s (5 atoms, 14×14×14 k-mesh) to 75 s (25 atoms, 121 k-points, cell with vacuum) on 16 vCPUs (AMD EPYC), summing to 2.9 min.", "r²SCAN single point, 2 runs (5 atoms): 74 s (2,299 k-points) and 83 s (2,464 k-points) on 4 vCPUs (AMD EPYC).", "Together these used 2.1 vCPU-hours.", "These runs were for 3 cuts of its faces together."]}}